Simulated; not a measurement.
{"formula": "Fe5Ir4", "space_group": "I4/mmm", "property": "plasma frequency and Fermi velocity", "method": {"name": "r²SCAN", "program": "The DFT code and BoltzTraP2 26.3.1", "known_error": "In our tests on 28 metals, its plasma frequencies missed the measured ones by 13% in the median and were mostly too high, most of all in the magnets Fe and FeSn, at 1.7 and 2.6 times the measured."}, "notes": ["BoltzTraP2 interpolated the bands from 2691 irreducible k-points. The sums over the Fermi surface are at 300 K, without spin–orbit coupling. The plasma frequency is Drude's, unscreened. All electrons are taken to have one mean free path λ, which isn't calculated. Correlations that make electrons heavier are left out.", "These are the figures of the magnetic order that is given, and can change much with that order.", "The remaining notes are on the crystal's structure and ground state.", "r²SCAN puts the magnetic metals Cr, Fe and Co too low in energy beside many of their compounds, so one that has been made can seem unstable, most of all where that element is among its competing phases.", "r²SCAN can give a metal moments that are too large, or that the real one lacks, and can choose the wrong order."], "caution": "The crystal's structure or ground state is in some doubt; see the notes after the results.", "structure": {"cell": {"a": 8.178, "c": 3.552}, "sites": [["Fe", "2a", 0, 0, 0], ["Fe", "8i", 0.3333, 0, 0], ["Ir", "8h", 0.3368, 0.3368, 0]], "relaxed_in": "r²SCAN", "starting_structure": "a calculated one from the Alexandria database"}, "values": {"plasma_frequency_eV": 2.45, "rms_fermi_velocity_1e5_m_per_s": 1.96, "resistivity_times_mean_free_path_1e-16_ohm_m2": 18.1, "lowest_plasma_frequency_eV": 2.38, "highest_plasma_frequency_eV": 2.58, "resistivity_times_mean_free_path_along_best_axis_1e-16_ohm_m2": 16.6, "resistivity_times_mean_free_path_along_worst_axis_1e-16_ohm_m2": 19.0}, "ground_state": {"method": "r²SCAN", "program": "dft", "energy_above_hull_meV_per_atom": 138, "magnetic_order": "antiferromagnetic"}, "notes_on_the_results": {"notes": ["The plasma frequency is 2.38 eV in the ab plane and 2.58 along c, with a root mean square of 2.45. On their own k-mesh, these sums have 0.78 states per eV and atom at the Fermi level.", "The resistivity times λ is 19.0 × 10⁻¹⁶ Ω m² in the ab plane and 16.6 along c, with a harmonic mean of 18.1.", "The remaining notes are on the crystal's structure and ground state.", "In its magnetic order, a distortion strains the crystal by up to 0.6% and shifts atoms by up to 0.01 Å, which is averaged out in the structure that is given."]}, "run_times": {"this_property": ["r²SCAN single point with band energies, 21 runs (18 atoms, 400 k-points, spin-polarised): from 38 s (bands at 65 k-points) to 84 s (bands at 299 k-points) on 16 vCPUs (AMD EPYC), summing to 22 min.", "BoltzTraP2, band interpolation and Boltzmann transport, 5 runs (18 atoms): from 6 s (26 bands, 65 irreducible k-points) to 48 s (28 bands, 2,691 irreducible k-points) on 4 vCPUs (AMD EPYC), summing to 82 s.", "Together these used 5.9 vCPU-hours."]}}